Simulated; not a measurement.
{"formula": "Sr2GeS4", "space_group": "P2_1/m", "property": "electronic permittivity and Born charges", "method": {"name": "HSE06 perturbation theory, with the ions held, on the structure from r²SCAN+rVV10", "program": "dft", "known_error": "In our tests of HSE06 on 19 crystals without moments, the electronic permittivity was typically 2% from the measured one, and at worst 35% too low."}, "notes": ["The indices and the reflectance, at normal incidence, hold well below the gap and above the vibrations, and the polarisability is by Clausius and Mossotti's relation. A single permittivity is a mean over directions, and the single index and the reflectance follow from the mean electronic permittivity. The principal indices are listed lowest first, and the birefringence is their spread.", "Tensors have x along a and y in the plane of a and b, and a Born tensor is that of the atom at its site's listed position, with a row for each direction of the field. An element's sites are numbered in the structure's order.", "The remaining notes are on the crystal's structure and ground state.", "The gap in r²SCAN+rVV10 is typically 20 to 30% too narrow, by our tests."], "caution": "Some of these results are doubtful; see the notes after them.", "structure": {"cell": {"a": 6.69, "b": 6.666, "c": 8.205, "beta": 108.2}, "sites": [["Sr", "2e", 0.2214, 0.25, 0.0534], ["Sr", "2e", 0.267, 0.25, 0.5676], ["Ge", "2e", 0.7745, 0.25, 0.2003], ["S", "2e", 0.5814, 0.25, 0.375], ["S", "2e", 0.5991, 0.25, 0.9236], ["S", "4f", 0.0048, 0.0048, 0.7396]], "relaxed_in": "r²SCAN+rVV10", "starting_structure": "a calculated one from the Materials Project"}, "values": {"electronic_permittivity": 4.52, "refractive_index": 2.13, "principal_refractive_indices": [2.12, 2.128, 2.133], "birefringence": 0.013, "reflectance_below_the_gap": 0.13, "electronic_polarisability_Å3_per_formula_unit": 22.4, "electronic_permittivity_tensor": [[4.5, 0, -0.02], [0, 4.55, 0], [-0.02, 0, 4.52]], "born_charges_e": [{"site": "Sr1", "mean": 2.38, "tensor": [[2.69, 0, -0.26], [0, 2.36, 0], [-0.02, 0, 2.09]]}, {"site": "Sr2", "mean": 2.75, "tensor": [[2.51, 0, 0.15], [0, 2.52, 0], [-0.09, 0, 3.22]]}, {"site": "Ge", "mean": 2.53, "tensor": [[2.58, 0, -0.05], [0, 2.34, 0], [-0.06, 0, 2.66]]}, {"site": "S1", "mean": -2.06, "tensor": [[-2.59, 0, 0.65], [0, -1.55, 0], [0.73, 0, -2.04]]}, {"site": "S2", "mean": -1.97, "tensor": [[-1.75, 0, -0.43], [0, -1.55, 0], [-0.53, 0, -2.61]]}, {"site": "S3", "mean": -1.81, "tensor": [[-1.72, -0.01, -0.03], [0.11, -2.06, 0.07], [-0.01, -0.02, -1.66]]}]}, "ground_state": {"method": "r²SCAN+rVV10", "program": "dft", "energy_above_hull_meV_per_atom": 0, "magnetic_order": "none"}, "notes_on_the_results": {"notes": ["The field's k-mesh was a little too coarse. So the response is corrected by two thirds of the change that r²SCAN shows from that mesh to a converged one, since HSE06's electronic permittivity changed by about that share in our tests. Uncorrected, its mean is 4.47.", "The structure's stability wasn't tested in HSE06. In r²SCAN+rVV10 a vibration at Γ is imaginary, at 43i cm⁻¹."]}, "run_times": {"this_property": ["HSE06 single point (14 atoms, 18 k-points): 32 s on 16 vCPUs (AMD EPYC).", "HSE06 DFPT permittivity and Born charges with their ground state (14 atoms, 18 k-points): 8.1 min on 16 vCPUs (AMD EPYC).", "r²SCAN DFPT permittivity and Born charges with their ground state, 2 runs (14 atoms): 56 s (18 k-points) and 97 s (48 k-points, 64-point k-mesh for the field's response in a reduced basis) on 16 vCPUs.", "Together these used 3.0 vCPU-hours."]}}